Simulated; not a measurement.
{"formula": "Tl2NiGeO6", "space_group": "C2/m", "property": "band gap", "method": {"name": "HSE06, without phonons or spin–orbit coupling, but for the values that name the coupling", "program": "dft", "known_error": "In our tests on 44 magnetic insulators of 3d metals, HSE06 missed the measured gap, mostly an edge of absorption, by 0.7 eV on average, and was usually too wide."}, "notes": ["Whether the gap is direct is judged in the zone of the magnetic cell, which is twice as large as the crystal's primitive cell and folds its bands.", "HSE06 can hold up moments and open a false gap in a compound that is really a metal, as many with one d electron or a mixed valence are.", "That is with the moments along c, and is only an estimate, since a magnet's band edges may be other states in the two methods.", "The remaining notes are on the crystal's structure and ground state.", "r²SCAN+U can choose the wrong magnetic order, or give one to a crystal that really has none."], "structure": {"cell": {"a": 9.405, "b": 5.431, "c": 5.279, "beta": 124}, "sites": [["Tl", "4i", 0.2495, 0, 0.727], ["Ni", "2a", 0, 0, 0], ["Ge", "2d", 0, 0.5, 0.5], ["O", "4i", 0.2659, 0, 0.1413], ["O", "8j", 0.0677, 0.2572, 0.3308]], "relaxed_in": "r²SCAN+U (U = 2.4 eV on Ni)", "starting_structure": "a calculated one from the Alexandria database"}, "values": {"band_gap_eV": 1.47, "gap_type": "indirect, but nearly direct", "least_direct_gap_eV": 1.48, "band_gap_with_spin_orbit_eV": 1.48, "sizes_of_the_largest_moments_within_atomic_spheres_μB": {"Ni": 1.72}}, "ground_state": {"method": "r²SCAN+U", "program": "dft", "energy_above_hull_meV_per_atom": 53, "band_gap_eV": 0.6, "band_gap_with_spin_orbit_eV": 0.61, "magnetic_order": "antiferromagnetic"}, "notes_on_the_results": {"notes": ["The gap with spin–orbit coupling is HSE06's, plus the 0.01 eV that the coupling adds to the gap in r²SCAN+U on this structure.", "The remaining notes are on the crystal's structure and ground state.", "The crystal's relaxation began in space group C2 with 10 atoms in the primitive cell, and ended within 0.03 Å of the higher symmetry of space group C2/m."]}, "run_times": {"this_property": ["HSE06 single point with band energies (20 atoms, 32 k-points, bands at 1 k-point, spin-polarised): 85 s on 16 vCPUs (Intel Xeon)."]}}